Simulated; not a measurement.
{"film": "amorphous In–Ga–Zn oxide (In:Ga:Zn = 5:1:3)", "defect": "one H in an oxygen vacancy", "method": "Plane-wave PAW DFT in VASP 6.6.1, with the potentials In_d, Ga_d_GW, Zn, O and H, at 450 eV, in a periodic amorphous cell of about 72 metal atoms, made self-consistent at the one k-point (¼, ¼, ¼). Each run begins with a rough one in PBEsol, which in a charged cell gives a BRMIX warning, as it starts from neutral atoms. Every run is a single point at a structure that r²SCAN relaxed in our DFT code, in a cell that a learned potential had quenched. A defect's structure is a minimum from a search about one site. It needn't be the lowest there, nor its charge the stable one. The cell has one defect for about 100 O, and a uniform background cancels any charge. Its O are matched to the perfect film's by the least movement, which also names any vacant site, and a distance from the defect is from the nearest of that site and its H. r²SCAN and LAK are meta-GGAs, and HSE06 is a screened hybrid. A quadrupole coupling, as NMR sees it, is C_Q = eQV_zz/h, where V_zz is the largest principal value in size of the electric field gradient at the nucleus, with the atoms at rest and no spin. η is that tensor's asymmetry, from 0 to 1, and near 1 the sign of C_Q means little. Q is 2.85783 for ²H, −25.58 for ¹⁷O, 772 for ¹¹⁵In, 107 for ⁷¹Ga and 122 for ⁶⁷Zn, in mb (Pyykkö, Mol. Phys. 116, 1328, 2018), the last good to 8%. The cores are frozen, so their polarisation is left out. The atoms described are any H, any hydroxyl's O, the nearest metal to any H on metal and, where electrons are trapped, the nearby metal or pair of metals whose spheres gain most s electrons in r²SCAN. Beside an H, those must also match the metals that hold the electrons in our DFT code. If that leaves no O or no metal, the most changed one is added, which is that within 4 Å whose 1s level the defect moves most, up or down. In, Ga and Zn count as bonded to O within 2.65, 2.35 and 2.5 Å, and to H within 2.45, 2.2 and 2.25, and H to O within 1.3.", "film's_making": "The film is modelled by 6 cubic, periodic and stoichiometric cells of 168 atoms, with no surface and no hydrogen of their own. A learned potential cooled each from a melt, at 10 K/ps from 1,900 to 700 K, at no pressure. 2 more of this film's cells were dropped for beginning to crystallise. r²SCAN relaxed the cells to zero pressure, though a cube keeps a shear stress of about 1 GPa, and aged them: it put a vacancy (neutral, and +2) or a proton at each O, or a hydride beside each metal atom, relaxed, undid that and relaxed again, and kept any form that was over 0.04 eV lower with no O–O or metal–metal bond. A wider search can still find lower ones. A sputtered or ALD film isn't made so, and its structure may differ.", "known_errors": "Against PySCF's r²SCAN with all electrons in 11 small molecules, the gradients at In, Ga and Zn were on average 10 to 12% too small with the usual potentials, and 2 to 4% with semicore ones, which free the next s and p shells. With either they were about 4% too small at O, and 3% too large at H. In four cells of amorphous InGaZnO₄, semicore potentials raised In's by 10%, Ga's by 9% and Zn's by 4%. No value here is corrected for that. In five defects' cells with the usual potentials, a cutoff of 600 eV or four k-points moved an element's in r²SCAN by under 1% on average. No larger cell was tried, and no second code has repeated a film.", "lab_check": "Against seven measured couplings of Zn, Ga and O in crystalline oxides and hydroxides, r²SCAN's median miss was 20%, which misses our bar of 15%, LAK's 20% and HSE06's 18%. r²SCAN's were 20 to 26% too small at three Ga, 43% at the one Zn, and up to 17% too large at three O. With semicore potentials, which we tried afterwards, its median miss was 18%. We found none at In or H, or in a film.", "series": "Quadrupole couplings: single H atoms in oxygen vacancies in amorphous In–Ga–Zn oxide (In:Ga:Zn = 5:1:3)", "cell": {"name": "cell 3, site 114", "atoms_with_no_defect": "In40 Ga8 Zn24 O96", "side_Å": 12.96, "film's_density_g/cm³": 6.31}, "charge": "−1", "hydrogen_is": "H on metal", "metals_about_the_vacant_site_in_the_perfect_film": "In3Zn", "atoms_within_4_Å_of_the_defect_or_described_below,_by_their_numbers_in_this_cell,_xyz_in_Å": "the vacant site: -0.10 0.26 -1.04; H 167: 0.00 0.00 0.00; In 18: 1.50 -0.43 -0.99; O 97: 0.63 1.45 -2.17; Zn 57: -1.18 -1.41 -0.49; O 123: -1.79 -0.49 -2.05; In 30: -0.32 2.72 -0.91; In 16: -0.59 0.32 -3.57; O 81: 0.43 -2.54 -0.47; O 93: 1.01 -1.10 -3.15; O 79: -1.45 -1.76 1.57; O 126: -0.34 2.50 1.18; O 82: 2.67 -0.92 0.74; O 87: 0.71 0.51 3.02; Zn 66: -0.86 -0.65 3.02; O 109: -2.48 2.50 -0.71; In 3: -2.36 1.95 1.36; In 27: -3.43 0.71 -1.67; O 73: 3.11 0.64 -2.15; In 19: 0.09 -3.24 1.58; O 120: -3.56 0.28 0.61; O 155: 1.69 3.52 -0.66; O 164: -2.64 1.59 -3.51; In 4: 2.75 0.13 2.63; O 74: -1.93 1.03 3.19; O 108: -2.98 -2.44 -0.62; In 12: 2.59 2.74 -2.42; In 37: 1.55 3.29 1.51; In 25: 0.61 2.45 -5.37", "about_this_form": ["A wider search in r²SCAN has since found a lower form at this site and charge.", "In r²SCAN this form's highest filled level lies over the conduction edge or within 0.3 eV of it, so in a larger cell the band may take its electrons.", "Its H is bonded as at charge +1, and metals nearby trap the two further electrons. Except in Ga-rich films with no In, such forms nearly always lie over their site's form at +1 in HSE06, even with the Fermi level at the conduction edge."], "nuclei": [{"nucleus": "²H of atom 167", "is": "an H on metal", "neighbours_(and_how_many_O_each_metal_has)": "In at 1.85 Å (5 O), Zn at 1.90 Å (4 O); nearest O at 2.62 and 2.69 Å", "C_Q_MHz": {"r²SCAN": 0.035, "LAK": 0.036, "HSE06": 0.036}, "η": {"r²SCAN": 0.65, "LAK": 0.65, "HSE06": 0.68}}, {"nucleus": "¹⁷O of atom 97", "is": "the most changed O within 4 Å", "neighbours_(and_how_many_O_each_metal_has)": "In at 2.03 Å (5 O), In at 2.17 Å (5 O), In at 2.36 Å (7 O), In at 2.38 Å (5 O)", "from_the_defect_Å": 1.8, "in_the_perfect_film": "In at 2.08 Å (5 O), In at 2.22 Å (6 O), In at 2.31 Å (5 O), In at 2.31 Å (5 O)", "moved_from_there_Å": 1.69, "in_the_perfect_film_in_r²SCAN": {"C_Q_MHz": 3.01, "η": 0.1}, "C_Q_MHz": {"r²SCAN": 2.26, "LAK": 2.05, "HSE06": 2.41}, "η": {"r²SCAN": 0.63, "LAK": 0.67, "HSE06": 0.68}}, {"nucleus": "¹¹⁵In of atom 18", "is": "the nearest metal to an H on metal", "neighbours": "O at 2.15, 2.25, 2.31, 2.38 and 2.43 Å; H at 1.85 Å; nearest metal Zn at 2.90 Å", "from_the_defect_Å": 1.74, "in_the_perfect_film": "O at 2.12, 2.15, 2.22, 2.27, 2.31 and 2.44 Å; nearest metal Zn at 3.11 Å", "moved_from_there_Å": 0.4, "in_the_perfect_film_in_r²SCAN": {"C_Q_MHz": 198, "η": 0.83}, "C_Q_MHz": {"r²SCAN": 267, "LAK": 264, "HSE06": 283}, "η": {"r²SCAN": 0.47, "LAK": 0.49, "HSE06": 0.46}}, {"nucleus": "¹¹⁵In of atom 25", "is": "a metal with a share of the trapped electrons", "neighbours": "O at 2.15, 2.26, 2.29, 2.38 and 2.65 Å; nearest metal In at 3.04 Å", "from_the_defect_Å": 4.92, "in_the_perfect_film": "O at 2.08, 2.09, 2.22, 2.23, 2.29 and 2.40 Å; nearest metal In at 3.23 Å", "moved_from_there_Å": 0.17, "s_electrons_gained_in_r²SCAN": 0.15, "in_the_perfect_film_in_r²SCAN": {"C_Q_MHz": -272, "η": 0.44}, "C_Q_MHz": {"r²SCAN": -198, "LAK": -211, "HSE06": -215}, "η": {"r²SCAN": 0.82, "LAK": 0.8, "HSE06": 0.8}}, {"nucleus": "¹¹⁵In of atom 16", "is": "a metal with a share of the trapped electrons", "neighbours": "O at 2.10, 2.17, 2.18, 2.41 and 2.41 Å; nearest metal In at 3.04 Å", "from_the_defect_Å": 2.58, "in_the_perfect_film": "O at 2.05, 2.08, 2.08, 2.22 and 2.46 Å; nearest metal Zn at 3.13 Å", "moved_from_there_Å": 0.58, "s_electrons_gained_in_r²SCAN": 0.06, "in_the_perfect_film_in_r²SCAN": {"C_Q_MHz": 223, "η": 0.81}, "C_Q_MHz": {"r²SCAN": -193, "LAK": -213, "HSE06": -209}, "η": {"r²SCAN": 0.7, "LAK": 0.63, "HSE06": 0.7}}], "other_atoms_within_4_Å": {"columns": "the atom (and its neighbours), its distance from the defect in Å, C_Q in MHz in the perfect film in r²SCAN, the same here in r²SCAN, LAK and HSE06, and η here in r²SCAN", "rows": ["Zn 57 (4 O and 1 H, was 5 O) 1.90 21.0 -23.0 -23.2 -23.7 0.80", "O 123 (In2Zn, was In2GaZn) 2.11 2.72 4.07 3.74 4.29 0.58", "In 30 (5 O) 2.47 329 190 188 200 0.86", "O 81 (In3Zn) 2.62 1.60 1.99 1.84 2.19 0.35", "O 93 (In3Zn) 2.75 -2.59 -2.49 -2.43 -2.66 0.91", "O 79 (In2Zn2) 2.77 -3.01 -3.55 -3.39 -3.76 0.72", "O 126 (In3, was In2Ga) 2.79 5.32 5.90 5.45 6.19 0.38", "O 82 (In3) 2.92 -3.12 4.64 4.25 4.96 0.66", "O 87 (InGaZn, was In2GaZn) 3.15 3.12 5.90 5.59 6.03 0.35", "Zn 66 (4 O) 3.20 16.2 17.6 18.0 17.9 0.62", "O 109 (In4) 3.29 0.67 0.88 0.83 0.97 0.79", "In 3 (5 O) 3.35 -177 -129 -127 -136 0.67", "In 27 (6 O) 3.41 -196 -273 -271 -290 0.20", "O 73 (In3Zn) 3.42 -1.72 -1.72 1.75 -1.82 0.99", "In 19 (5 O) 3.60 -198 -173 -172 -188 0.36", "O 120 (In4) 3.62 0.52 1.17 1.11 1.21 0.44", "O 155 (In3Zn, was In3) 3.73 4.91 2.34 2.13 2.55 0.74", "O 164 (In4, was In3) 3.79 4.39 2.21 2.13 2.40 0.80", "In 4 (6 O) 3.81 -168 -105 -103 -111 0.64", "O 74 (InGaZn2) 3.87 2.19 -2.47 -2.46 2.49 0.93", "O 108 (In2GaZn) 3.90 -2.51 -3.09 -2.98 -3.18 0.69", "In 12 (7 O, was 6 O) 3.91 142 149 148 155 0.12", "In 37 (5 O) 3.94 -118 -122 -120 -128 0.34"]}, "run_times": ["r²SCAN ground state, with core levels and field gradients, in VASP, 2 runs (168 atoms): 543 to 646 s each on 16 vCPUs (AMD EPYC, Intel Xeon).", "LAK ground state, with core levels and field gradients, in VASP (168 atoms): 860 s on 16 vCPUs (AMD EPYC).", "HSE06 ground state, with core levels and field gradients, in VASP (168 atoms): 3,912 s on 16 vCPUs (AMD EPYC)."]}